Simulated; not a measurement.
{"formula": "SnBrCl", "space_group": "Pnma", "property": "refractive index and optical absorption", "method": {"name": "r²SCAN+rVV10 by independent particles, moved to HSE06's gap, without excitons, local fields, phonons or spin–orbit coupling", "program": "dft", "known_error": "In our tests on 54 crystals with direct gaps over 1.2 eV, it missed the refractive index measured below the gap by 3% on average, while Abbe numbers were about a quarter too high, and absorption near the edge was often only half the measured."}, "notes": ["Local fields would lower the index and the absorption most for light polarised perpendicular to its chains.", "The onsets share the error of HSE06's gap. In our tests on 31 oxides and halides of Zn, Cd, Ga, In, Ge, Sn or Sb, HSE06's gap was nearly always narrower than the measured one, by 0.55 eV on average.", "Coordinates of k are in the reciprocal axes of the conventional cell.", "The remaining notes are on the crystal's structure and ground state.", "The gap of a halide in r²SCAN+rVV10 is typically 25 to 35% too narrow, by our tests."], "caution": "Some of these results are doubtful; see the notes after them.", "structure": {"cell": {"a": 8.3, "b": 4.18, "c": 9.817}, "sites": [["Sn", "4c", 0.1406, 0.25, 0.162], ["Br", "4c", -0.0038, 0.25, 0.6736], ["Cl", "4c", 0.3489, 0.25, 0.445]], "relaxed_in": "r²SCAN+rVV10", "starting_structure": "a calculated one from the Materials Cloud three-dimensional crystals database, as copied in the data set Massive Atomic Diversity"}, "values": {"refractive_index_at_long_wavelengths": 2.31, "electronic_permittivity": 5.33, "refractive_index_at_589_nm": 2.44, "refractive_index_at_589_nm_by_polarisation": {"along a": 2.37, "along b": 2.54, "along c": 2.4}, "birefringence_at_long_wavelengths": 0.147, "birefringence_at_589_nm": 0.176, "abbe_number": 13, "onset_of_direct_absorption_at_1_per_μm_eV": 3.43, "onset_above_band_gap_eV": 0.03, "onset_of_direct_absorption_at_10_per_μm_eV": 3.95, "direct_absorption_at_589_nm_per_μm": 0, "efficiency_of_an_ideal_solar_cell_0.5_μm_thick_by_direct_absorption_percent": 1.5}, "ground_state": {"method": "r²SCAN+rVV10", "program": "dft", "energy_above_hull_meV_per_atom": 0, "magnetic_order": "none"}, "notes_on_the_results": {"notes": ["Every transition is moved up by 0.47 eV, which makes the least direct gap 3.40 eV, as in HSE06. That is also its band gap.", "The transition across r²SCAN+rVV10's least direct gap, at a point near k = (0, 0, 0.36), is weak: its Kane energy 2|p|²/m is 0.58 eV, as a mean over polarisations (1.7 along a, 0.00 along b and 0.00 along c). The first transition at that point whose mean Kane energy is 1 eV or more lies 0.68 eV higher.", "Some polarisation reaches 1 per μm at 3.40 eV, and at 3.79 eV all of them do, a spread of 0.39 eV. By axis, it is first reached at 3.40 eV along a, 3.71 eV along b and 3.79 eV along c.", "Up to 10 eV, the mean ε₂, smoothed, has a peak of 10 at 5.7 eV.", "Spin–orbit coupling, which is left out, narrows the least direct gap by 0.07 eV, and may move the onsets by as much."]}, "run_times": {"this_property": ["HSE06 single point with band energies (12 atoms, 32 k-points, bands at 5 k-points): 24 s on 16 vCPUs (AMD EPYC).", "r²SCAN+rVV10 single point with independent-particle optics, 2 runs (12 atoms, 60 k-points): 20 s (1 k-point for the optics, 26 empty bands) and 5.4 min (61 empty bands) on 4 vCPUs (AMD EPYC).", "Together these used 29 vCPU-minutes."]}}